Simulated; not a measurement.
{"formula": "La2Au2In", "space_group": "P4/mbm", "property": "Mössbauer parameters", "of": {"nucleus": "197Au"}, "method": {"name": "r²SCAN", "program": "dft", "known_error": "Those of linear gold(I) were 11 to 38% too small, and those of square-planar gold(III) up to 1.9 mm/s off, most of all where the measured one is near zero."}, "notes": ["Spin–orbit coupling is left out, which can move the gradients at and beside Au and In. In our tests it moved some heavy elements' by next to nothing, and Bi's in Bi₂Se₃ by over half.", "The line was fitted to shifts from −1.47 to +2.45 mm/s, so one outside that range may be further off."], "values": {"sites": {"Au": {"isomer_shift_mm_per_s": null, "quadrupole_splitting_mm_per_s": 2.82, "Vzz_1e21_V_per_m2": 26.6, "asymmetry": 0.03, "Vzz_axis": "along c"}}}, "structure": {"cell": {"a": 8.183, "c": 3.994}, "sites": [["La", "4g", 0.1748, 0.6748, 0], ["Au", "4h", 0.3739, 0.8739, 0.5], ["In", "2b", 0, 0, 0.5]], "relaxed_in": "r²SCAN", "starting_structure": "a calculated one from the Alexandria database"}, "ground_state": {"method": "r²SCAN", "program": "dft", "energy_above_hull_meV_per_atom": 0, "magnetic_order": "none"}, "notes_on_the_results": {"notes": ["The parameters are for atoms at rest. Velocities are for the γ ray of 77.3 keV. The splitting has the sign of eQVzz, for the ground level's tabulated quadrupole moment Q of +547 mb (Stone, IAEA, INDC(NDS)-0833, 2021).", "At Au the isomer shift comes out as +6.89 mm/s.", "By Löwdin's projections in the DFT code, Au's d orbitals hold 9.57 electrons, and dxy + dx²−y² − (dxz + dyz)/2 − dz² is +0.01, with z along the axis of Vzz. These counts move charge from anions to cations, so they compare only between sites with like neighbours, and to about 0.03 electron. A positive imbalance makes Vzz more positive, but uneven p orbitals, which aren't counted, often outweigh it.", "The isomer shift is against a source in Pt, from the density at the nucleus by a straight line that is fitted to the measured shifts of 12 sites. It misses those by nearly a fifth of their range, so the shift isn't given as a value."]}, "run_times": {"this_property": ["r²SCAN single point with electric field gradients (10 atoms, 1,372 k-points): 1.9 min on 4 vCPUs (Intel Xeon).", "r²SCAN single point with electric field gradients on a coarser k-mesh as a check (10 atoms, 704 k-points): 32 s on 4 vCPUs (Intel Xeon).", "r²SCAN single point (10 atoms, 350 k-points): 33 s on 4 vCPUs (AMD EPYC).", "Together these used 12 vCPU-minutes."]}}